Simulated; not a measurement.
{"formula": "C16H14N4O2", "space_group": "P-1", "property": "relaxed structure and formation energy", "method": {"name": "r²SCAN+rVV10", "program": "dft", "known_error": "On molecular and organic crystals with hydrogen in our tests, none with a Hubbard U, it put 14 formation energies 0.1 eV per atom below their measured enthalpies, and made volumes 5% too small, on average. Its competing phases and elements may have used any of our builds. Put on one zero, their energies agreed within 0.13 meV per atom in nine of ten, but about one magnetic run in fifty ended in another state."}, "notes": ["The hull is built from a list of measured and predicted phases of these elements, in the same method. Most of those were relaxed by a learned potential and then loosely by DFT, which in a few left the potential's cell as it was.", "The formation energy leaves out zero-point energy, which matters with so much hydrogen.", "The cohesive energy is relative to free atoms, and not to free molecules.", "An organic compound can lie far above the hull and still keep, since its bonds change only over high barriers.", "The groups are judged by their atoms' distances, and leave out bonds to metals.", "A label such as C1 counts that element's sites, in the structure's order.", "The formation energy is relative to graphite, H₂ molecules, O₂ molecules and N₂ molecules.", "Our list of phases has no other structure of this formula, so none was compared."], "caution": "Some of these results are doubtful; see the notes after them.", "structure": {"cell": {"a": 7.733, "b": 9.515, "c": 10.647, "alpha": 92.34, "beta": 107.26, "gamma": 113.95}, "sites": [["C", "2i", 0.0061, 0.3098, 0.1169], ["C", "2i", 0.0578, 0.3887, 0.3831], ["C", "2i", 0.1257, 0.6426, 0.7143], ["C", "2i", 0.1522, 0.685, 0.8486], ["C", "2i", 0.1718, 0.097, 0.869], ["C", "2i", 0.1769, 0.0453, 0.7475], ["C", "2i", 0.1889, 0.3411, 0.216], ["C", "2i", 0.2151, 0.3804, 0.3507], ["C", "2i", 0.2106, 0.7898, 0.3565], ["C", "2i", 0.2442, 0.7466, 0.2434], ["C", "2i", 0.2575, 0.1582, 0.6747], ["C", "2i", 0.2693, 0.9475, 0.3994], ["C", "2i", 0.3071, 0.3549, 0.8462], ["C", "2i", 0.3213, 0.3152, 0.7241], ["C", "2i", 0.3626, 0.0568, 0.3286], ["C", "2i", 0.3902, 1.0026, 0.2169], ["H", "2i", -0.0122, 0.2804, 0.0132], ["H", "2i", 0.0788, 0.4185, 0.4877], ["H", "2i", 0.116, 0.0137, 0.9308], ["H", "2i", 0.1255, 0.9223, 0.7115], ["H", "2i", 0.1397, 0.7034, 0.4106], ["H", "2i", 0.1984, 0.6243, 0.2063], ["H", "2i", 0.2502, 0.6396, 0.6889], ["H", "2i", 0.3001, 0.3033, 0.085], ["H", "2i", 0.3388, 0.7702, 0.0303], ["H", "2i", 0.3552, 0.4005, 0.4275], ["H", "2i", 0.3562, 0.4762, 0.8885], ["H", "2i", 0.3872, 0.4048, 0.6707], ["H", "2i", 0.4097, 0.1802, 0.3588], ["H", "2i", 0.4613, 0.0836, 0.1585], ["O", "2i", 0.333, 0.7214, 0.9424], ["O", "2i", 0.3424, 0.3345, 0.185], ["N", "2i", 0.2283, 0.9825, 0.5146], ["N", "2i", 0.2367, 0.2482, 0.9186], ["N", "2i", 0.2924, 0.1257, 0.556], ["N", "2i", 0.3316, 0.8503, 0.1743]], "relaxed_in": "r²SCAN+rVV10", "before_relaxation": {"source": "a measured one from the Crystallography Open Database", "space_group": "P-1", "cell": {"a": 8.059, "b": 9.776, "c": 10.885, "alpha": 94.43, "beta": 106.3, "gamma": 113.32}, "sites": [["C", "2i", 0.0078, 0.3138, 0.121], ["C", "2i", 0.0542, 0.3909, 0.3798], ["C", "2i", 0.1199, 0.6429, 0.7131], ["C", "2i", 0.1443, 0.6833, 0.8445], ["C", "2i", 0.174, 0.1023, 0.8682], ["C", "2i", 0.1784, 0.0487, 0.7483], ["C", "2i", 0.1814, 0.3473, 0.2161], ["C", "2i", 0.2058, 0.3857, 0.3473], ["C", "2i", 0.2157, 0.8044, 0.3559], ["C", "2i", 0.2434, 0.7581, 0.245], ["C", "2i", 0.2545, 0.1524, 0.6784], ["C", "2i", 0.2727, 0.9551, 0.3975], ["C", "2i", 0.3068, 0.347, 0.8453], ["C", "2i", 0.3183, 0.304, 0.7261], ["C", "2i", 0.3574, 0.0567, 0.3279], ["C", "2i", 0.3799, 0.9993, 0.2154], ["H", "2i", 0, 0.285, 0.03], ["H", "2i", 0.059, 0.403, 0.47], ["H", "2i", 0.1241, 0.0325, 0.9168], ["H", "2i", 0.1309, 0.9447, 0.7161], ["H", "2i", 0.1589, 0.7341, 0.4019], ["H", "2i", 0.2035, 0.6543, 0.2172], ["H", "2i", 0.226, 0.635, 0.696], ["H", "2i", 0.3026, 0.3195, 0.1059], ["H", "2i", 0.3163, 0.7411, 0.0083], ["H", "2i", 0.325, 0.398, 0.415], ["H", "2i", 0.355, 0.454, 0.881], ["H", "2i", 0.3683, 0.3761, 0.6793], ["H", "2i", 0.3985, 0.1608, 0.3551], ["H", "2i", 0.435, 0.063, 0.167], ["O", "2i", 0.3187, 0.7195, 0.9347], ["O", "2i", 0.3328, 0.343, 0.1857], ["N", "2i", 0.2314, 0.9893, 0.52], ["N", "2i", 0.2393, 0.252, 0.9172], ["N", "2i", 0.2912, 0.121, 0.5514], ["N", "2i", 0.3231, 0.8508, 0.1741]]}}, "values": {"formation_energy_eV_per_atom": -0.062, "energy_above_hull_meV_per_atom": 262, "cohesive_energy_eV_per_atom": 5.09, "band_gap_eV": 1.27, "gap_is_direct": false, "least_direct_gap_eV": 1.3, "density_g_per_cm3": 1.45, "volume_Å3_per_atom": 9.33, "magnetic_order": "none", "covalent_groups_of_non_metals_per_formula_unit": {"C6H6O2": 1, "C10H8N4": 1}, "dimensions_of_bonding": 0, "is_polar": false, "nearest_neighbours_Å": {"H–O": 1.01, "C–H": 1.08, "N–N": 1.25, "C–N": 1.34, "C–O": 1.35, "C–C": 1.38}, "neighbours": {"C1, C2, C3, C6, C8, C9, C14 and C15": "1 H at 1.08 Å and 2 C at 1.38 to 1.40 Å (C–C–C 118 to 122°)", "C4 and C7": "1 O at 1.35 Å and 2 C at 1.40 Å", "C5, C10, C13 and C16": "1 H at 1.09 Å, 1 N at 1.34 Å and 1 C at 1.38 to 1.39 Å (N–C–C 122 to 123°)", "C11 and C12": "2 C at 1.39 to 1.40 Å and 1 N at 1.41 to 1.42 Å", "H1, H2, H3, H4, H5, H6, H7, H10, H11, H12, H13 and H14": "1 C at 1.08 to 1.09 Å", "H8 and H9": "1 O at 1.01 Å, facing 1 N at 1.69 to 1.71 Å (O–H···N 176 to 178°)", "O1 and O2": "1 H at 1.01 Å and 1 C at 1.35 Å", "N1 and N3": "1 N at 1.25 Å and 1 C at 1.41 to 1.42 Å (N–N–C 113 to 114°)", "N2 and N4": "2 C at 1.34 Å (118° apart)"}, "lowest_mixture_of_other_formulas": [{"formula": "C", "share_of_atoms": 0.431}, {"formula": "NH3", "space_group": "P2_13", "share_of_atoms": 0.222, "formation_energy_eV_per_atom": -0.365, "structure_is_from": "the Materials Project"}, {"formula": "NH3·H2O", "space_group": "Pbca", "share_of_atoms": 0.194, "formation_energy_eV_per_atom": -0.675}, {"formula": "NH4CH2O2N", "space_group": "Ibam", "share_of_atoms": 0.153, "formation_energy_eV_per_atom": -0.731, "structure_is_from": "the Materials Project"}], "energy_above_that_mixture_meV_per_atom": 262}, "measured": ["Measured at an unlisted temperature: a = 8.059 Å, b = 9.776 Å, c = 10.885 Å, α = 94.43°, β = 106.30° and γ = 113.32° (Ravat et al., Crystal Growth & Design, 2015; COD 4513106). The relaxed volume is 9.0% smaller. In the measured cell, the relaxed fractional coordinates put every atom but H within 0.14 Å of its measured place, and every H within 0.32 Å. A measured place of H is often rough, above all where it was found with X-rays, which hardly see H and put it too near the atom that it is bonded to. One N atom's nearest N in the measured crystal lies at 1.16 Å, and in the relaxed one those two lie 1.25 Å apart. One C atom's nearest N in the measured crystal lies at 1.53 Å, and in the relaxed one those two lie 1.42 Å apart. Either the calculation or the measurement may be at fault, since published coordinates are often much less sure than the cell."], "notes_on_the_results": {"notes": ["DFT reaches this structure both by itself and after a learned potential has taken the relaxation's first steps. No distortion of lower symmetry was looked for, except any that an order of spins or orbitals brings, so the crystal may be unstable against one.", "Its volume ends 9% smaller than in the measured structure from which it began. The calculation leaves out thermal and zero-point expansion.", "The strongest bonds, judged by their lengths, form separate C₁₀H₈N₄ and C₆H₆O₂ groups, and the shortest contact between those is H–N at 1.69 Å. Between atoms other than H it is O–N at 2.70 Å.", "No moments survive from a start with parallel spins.", "The band gap is indirect, from the zone-boundary point k = (−0.5, 0.5, 0.5) to the zone-boundary point k = (0, 0.5, −0.5). The least direct gap lies at a point near k = (−0.28, 0.53, 0.31). Here k is in the reciprocal axes of the conventional cell.", "In our tests on crystals of molecules, so narrow a gap in r²SCAN+rVV10 was typically 25 to 40% narrower than HSE06's, which may itself be too narrow."]}, "run_times": {"relaxation_and_ground_state": ["The learned potential PET-MAD, first guess at the structure, which DFT may not use (72 atoms): 58 s on 4 vCPUs (AMD EPYC).", "r²SCAN+rVV10 single point, 2 runs (72 atoms, 18 k-points, spin-polarised): 20 to 37 s each on 16 vCPUs (Intel Xeon).", "r²SCAN+rVV10 relaxation, 4 runs (72 atoms): from 17 s (18 k-points, 2 steps) to 85 s (18 k-points, 15 steps) on 16 vCPUs (Intel Xeon), summing to 3.3 min.", "r²SCAN+rVV10 single point with band energies, 2 runs (72 atoms, 18 k-points): 34 s (bands at 46 k-points) and 41 s (bands at 78 k-points) on 16 vCPUs (Intel Xeon).", "Together these used 92 vCPU-minutes."]}}